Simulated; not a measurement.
{"formula": "Sr4CoRe2O12", "space_group": "R-3m", "property": "altermagnetism and spin splitting", "method": {"name": "r²SCAN+U (U = 2.3 eV on Co)", "program": "dft", "known_error": "Its classing of a given order agreed with a second analysis for all 137 antiferromagnets in our tests, so it is as sure as the calculated order and structure."}, "notes": ["These values belong to the calculated collinear order, which may well not be the real one, and another order would have others.", "The values leave out spin–orbit coupling.", "The remaining notes are on the crystal's structure and ground state.", "In our tests on oxides, the gap in r²SCAN with a U missed measured ones by 0.5 eV on average, and was about as often too wide as too narrow.", "r²SCAN+U can choose the wrong magnetic order, or give one to a crystal that really has none."], "values": {"is_altermagnet": false, "largest_spin_moment_within_a_sphere_μB": 2.62}, "structure": {"cell": {"a": 5.54, "c": 26.85}, "sites": [["Sr", "6c", 0, 0, 0.1326], ["Sr", "6c", 0, 0, 0.2918], ["Co", "3a", 0, 0, 0], ["Re", "6c", 0, 0, 0.4209], ["O", "18h", 0.1584, 0.8416, 0.623], ["O", "18h", 0.1623, 0.8377, 0.4564]], "relaxed_in": "r²SCAN+U (U = 2.3 eV on Co)", "starting_structure": "a calculated one from the Open Quantum Materials Database"}, "ground_state": {"method": "r²SCAN+U", "program": "dft", "energy_above_hull_meV_per_atom": 0, "magnetic_order": "antiferromagnetic"}, "notes_on_the_results": {"notes": ["In the calculated order, spins are opposed in 2/3 of the Co–Co pairs at 5.54 Å. The real crystal's pattern can be another.", "It isn't an altermagnet, since a translation takes one spin's atoms to the other's, which makes the two spins' bands the same at every k-point. None of the orders that were searched is one."]}}